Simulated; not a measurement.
{"material": "amorphous Ge₃₄Te₃₇Se₂₉", "nominal_atomic_percent": {"Ge": 34.0, "Se": 29.0, "Te": 37.0}, "how_its_cells_were_made": "A learned potential (a NEP) cooled 6 melts of about 100 atoms (starting temperature 1200 K) at 0.7 K/ps, under 0.3 GPa, and another, PET-MAD, annealed them. VASP, in r²SCAN+rVV10 without spin, then relaxed each glass's atoms and volume at 0 K. The melts were cooled under a load, which was chosen to bring six trial glasses near their measured densities. So fast a quench leaves more disorder than a real glass has, and the composition may really crystallise or unmix.", "cell": "Number 5 of 6. One cell's values scatter about the glass's.", "atoms_in_the_cell": {"Ge": 34, "Se": 29, "Te": 37}, "structure": {"method": "A learned potential's quench, last relaxed in r²SCAN+rVV10 by our DFT code.", "cubic_cell_side_angstrom": 14.642, "positions_angstrom": {"Ge": [[12.89, 7.69, 7.6], [9.38, 1.02, 3.87], [10.81, 4.63, 11.38], [14.06, 6.89, 0.08], [7.55, 3.6, 6.79], [8.17, 9.46, 7.08], [13.63, 12.72, 11.57], [7.6, 12.22, 3.0], [9.25, 2.45, 9.78], [8.87, 5.82, 5.72], [1.78, 8.66, 2.0], [3.74, 4.35, 13.51], [2.25, 14.42, 3.26], [0.99, 1.48, 6.12], [7.0, 13.82, 14.29], [3.09, 5.06, 8.26], [14.28, 4.82, 7.53], [3.01, 8.03, 13.71], [1.89, 10.91, 4.25], [13.32, 11.06, 5.85], [12.68, 0.69, 2.05], [7.63, 5.44, 2.02], [3.47, 2.02, 6.0], [11.24, 13.34, 5.33], [3.86, 0.91, 0.45], [11.04, 13.68, 13.54], [9.74, 6.93, 13.71], [5.88, 10.23, 6.32], [11.77, 8.48, 11.21], [8.39, 8.71, 3.26], [11.41, 10.33, 12.99], [0.94, 4.47, 1.68], [4.44, 10.92, 9.35], [2.47, 11.86, 10.64]], "Se": [[8.74, 4.75, 10.19], [0.65, 8.61, 13.58], [3.67, 1.65, 3.64], [11.41, 2.4, 10.79], [3.53, 4.39, 5.89], [10.25, 4.62, 13.71], [11.48, 1.06, 5.09], [12.48, 12.02, 3.79], [9.33, 2.04, 7.46], [1.77, 14.28, 0.99], [13.4, 11.63, 13.7], [6.51, 14.09, 1.98], [14.61, 6.84, 2.42], [9.4, 7.88, 11.58], [0.45, 10.75, 2.41], [12.93, 8.77, 5.46], [2.33, 2.52, 13.97], [8.73, 7.27, 7.68], [9.44, 10.09, 5.23], [11.73, 9.26, 8.91], [0.95, 11.5, 6.37], [0.21, 0.01, 4.47], [10.18, 1.08, 1.65], [2.83, 8.74, 4.31], [3.57, 12.59, 3.96], [14.3, 4.64, 14.18], [12.03, 12.42, 7.37], [11.4, 13.3, 11.05], [0.52, 6.98, 8.07]], "Te": [[5.21, 6.72, 8.24], [6.25, 3.87, 13.15], [4.04, 7.57, 11.37], [11.77, 5.34, 7.39], [12.93, 6.13, 11.19], [2.23, 11.55, 13.25], [7.47, 7.4, 0.26], [13.25, 3.37, 3.01], [8.57, 13.43, 5.16], [8.59, 11.09, 9.11], [6.56, 10.19, 10.73], [6.35, 3.29, 1.19], [10.1, 4.72, 2.47], [0.53, 3.96, 5.05], [7.99, 11.41, 13.99], [11.72, 8.3, 0.26], [13.87, 1.1, 7.98], [0.09, 11.01, 9.91], [7.74, 0.59, 10.73], [3.56, 6.15, 0.78], [5.48, 1.57, 7.67], [9.64, 11.48, 1.56], [5.87, 10.27, 3.61], [5.15, 12.5, 7.42], [2.51, 5.28, 11.4], [7.29, 2.46, 4.36], [2.56, 14.37, 10.07], [3.79, 8.97, 7.53], [6.69, 6.59, 4.24], [8.84, 0.9, 13.29], [4.43, 3.22, 9.7], [0.37, 3.13, 9.38], [0.5, 0.21, 12.05], [4.38, 10.19, 14.25], [10.66, 6.95, 3.96], [4.89, 14.22, 12.92], [12.74, 1.14, 13.96]]}}, "density": {"method": "The volume that VASP's r²SCAN+rVV10 gave after the learned potential's quench.", "known_error": "It was about 4% under the measured density in 32 chalcogenide glasses and films.", "g_per_cm3": 5.01}, "thermal_conductivity": {"method": "Calculated by the harmonic theory of Allen and Feldman, in r²SCAN+rVV10 without spin, by our plane-wave PAW DFT code. That relaxed the cell's atoms again at its volume, to 0.003 eV/Å, and found its force constants by perturbation theory, at 300 eV and Γ. They were interpolated to 4×4×4 wavevectors, with the long-ranged forces of the Born charges. A mode's diffusivity sums its couplings to the others by the heat flux, and we gave that sum's delta function a Gaussian's standard deviation of 0.33 meV, which is four spacings of the lower half of the modes. The modes have Bose–Einstein statistics, and the structure is frozen at every temperature. Anharmonicity, the long free paths of sound waves, any electrons' heat and a film's interfaces are left out.", "known_error": "It usually reads low, and it failed its check on changes. For about 35 chalcogenide glasses and films at room temperature, it gave a median of about 0.75 of the measured value, and 0.6 to 1.15 for eight in ten. Most bulk selenides read about 0.7, as did Ge₂Sb₂Te₅, the best-measured film, while one laboratory's films and two Te-rich glasses mostly read high. It followed the changes among bulk Ge–Ga–Se glasses, but among like tellurides it did worse than assuming none. Other temperatures are unchecked, and many such glasses soften or crystallise below 600 K.", "at_300_k_w_per_m_k": 0.139, "along_x_y_and_z_at_300_k_w_per_m_k": [0.126, 0.146, 0.144], "by_temperature_w_per_m_k": {"100 K": 0.128, "150 K": 0.134, "200 K": 0.137, "250 K": 0.138, "300 K": 0.139, "400 K": 0.139, "500 K": 0.14, "600 K": 0.14}}, "dielectric_response": {"method": "Perturbation theory in r²SCAN+rVV10 by our DFT code, on one shifted k-point, with the ions' part from the harmonic modes at Γ. One soft mode can dominate that part in a cell.", "known_error": "These weren't checked against measurements, and defect levels in a quenched cell's gap can inflate them. In 99 chalcogenide cells the electronic constant was a median 6% above that of a method in VASP, and the static one 9%. In this cell, the program warned that the k-points may be too few for this response.", "electronic_dielectric_constant": 11.9, "static_dielectric_constant": 19.1, "mean_born_charges_e": {"Ge": 2.21, "Se": -1.63, "Te": -0.75}}, "run_times": ["r²SCAN+rVV10 relaxation, perturbation theory with a field and Allen–Feldman sums in our DFT code (100 atoms): 1,313 s on 16 vCPUs (AMD EPYC)."]}